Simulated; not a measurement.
{"formula": "Sc5Pt4Si6", "space_group": "Immm", "property": "orbital make-up of the electronic states", "method": {"name": "r²SCAN, with Löwdin's projections of the states", "program": "our DFT code", "known_error": "In our tests on 61 crystals, our DFT code and VASP agreed within 0.05 eV on a centre and 1 point on a share nine times in ten, but another choice of orbitals often changes a share by 10 to 60% of itself, and typically moves a centre by 0.1 eV, or by 0.3 for an early metal's d and 0.7 for a metal's p."}, "notes": ["Our DFT code projects the states on free atoms' orbitals, made orthogonal by Löwdin's method, and our own script averages over energy, so counts and shares are approximate.", "A shell's centre is the mean energy of the middle 80% of its filled states, over all its element's atoms, and its marks are the means around their 10% and 90% points. Its count includes its share of the bonds, so a formally empty shell has one too.", "Energies are from the Fermi level, and states are counted down to −12 eV, or −17 for Sc 3d and Si 3p. A shell may have gaps between its marks, so its centre is a mean and needn't be a level. Weight in a distant band can pull a mark far out, and the centre too.", "Densities of states are of both spins, and are converged to about 5%, except beside narrow peaks and in dips. Those at the Fermi level are averaged over about 0.1 eV, so beside a steep edge they take in its tail.", "The rest of the states lies in shells that aren't named, such as most elements' outer s, or in no orbital, as between the atoms. Most metals' empty p shells aren't projected on, so their neighbours' counts and shares take in part of that weight.", "The d shell of Sc is wide enough to take in part of the neighbours' states, so its weight in the filled states and at the Fermi level can be too high.", "These states are calculated without spin–orbit coupling, which would split Pt 5d."], "values": {"filled_shells": {"Sc 3d": {"electrons_per_atom": 1.9, "centre_eV": -2.35, "lower_mark_eV": -6.9, "upper_mark_eV": -0.4}, "Pt 5d": {"electrons_per_atom": 9.0, "centre_eV": -4.41, "lower_mark_eV": -6.3, "upper_mark_eV": -2.2}, "Si 3p": {"electrons_per_atom": 3.1, "centre_eV": -3.91, "lower_mark_eV": -7.2, "upper_mark_eV": -1.1}}, "states_at_the_fermi_level_per_eV_per_atom": 0.27, "mean_states_per_eV_per_atom_in_ranges_from_the_fermi_level": {"−1.5 to 0 eV": 0.43, "−0.3 to 0 eV": 0.28, "0 to 0.3 eV": 0.21, "0 to 1.5 eV": 0.39}, "shares_at_the_fermi_level_percent": {"Sc 3d": 60, "Si 3p": 17, "Pt 5d": 12, "the rest": 11}, "states_at_the_fermi_level_per_eV_per_atom_of_its_element": {"Sc 3d": 0.48, "Pt 5d": 0.12, "Si 3p": 0.12}}, "structure": {"cell": {"a": 4.001, "b": 9.363, "c": 13.259}, "sites": [["Sc", "2a", 0, 0, 0], ["Sc", "4h", 0, 0.1723, 0.5], ["Sc", "4i", 0, 0, 0.2748], ["Pt", "8l", 0, 0.2658, 0.1656], ["Si", "4j", 0.5, 0, 0.4118], ["Si", "8l", 0, 0.3748, 0.3506]], "relaxed_in": "r²SCAN", "starting_structure": "a calculated one, made by putting other elements into a structure from the Materials Project or the Crystallography Open Database and relaxing it with the learned potential PET-OMat"}, "ground_state": {"method": "r²SCAN", "program": "our DFT code", "energy_above_hull_meV_per_atom": 0, "magnetic_order": "none"}, "notes_on_the_results": {"notes": ["Within 1.5 eV of the Fermi level the density of states, per eV and atom and averaged over about 0.1 eV, is highest (0.66) at the lower end of that range. Within 1.5 eV of the Fermi level it is lowest (0.17) at +0.30 eV."]}, "run_times": {"this_property": ["Our DFT code, r²SCAN single point with density of states (15 atoms, 10×10×10 k-mesh, 18×18×18 k-mesh for the density of states): 2.0 min on 16 vCPUs (AMD EPYC)."]}}